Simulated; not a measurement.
{"formula": "MnPt6Al5", "space_group": "C2/m", "property": "plasma frequency and Fermi velocity", "method": {"name": "r²SCAN", "program": "The DFT code and BoltzTraP2 26.3.1", "known_error": "In our tests on 28 metals, its plasma frequencies missed the measured ones by 13% in the median and were mostly too high, most of all in the magnets Fe and FeSn, at 1.7 and 2.6 times the measured."}, "notes": ["BoltzTraP2 interpolated the bands from 3364 irreducible k-points. The sums over the Fermi surface are at 300 K, without spin–orbit coupling. The plasma frequency is Drude's, unscreened. All electrons are taken to have one mean free path λ, which isn't calculated. Correlations that make electrons heavier are left out.", "These are the figures of the magnetic order that is given, and can change much with that order.", "The remaining notes are on the crystal's structure and ground state.", "r²SCAN can give a metal moments that are too large, or that the real one lacks, and can choose the wrong order."], "values": {"plasma_frequency_eV": 4.6, "rms_fermi_velocity_1e5_m_per_s": 6.67, "resistivity_times_mean_free_path_1e-16_ohm_m2": 16.9, "lowest_plasma_frequency_eV": 3.27, "highest_plasma_frequency_eV": 5.53, "resistivity_times_mean_free_path_along_best_axis_1e-16_ohm_m2": 12.5, "resistivity_times_mean_free_path_along_worst_axis_1e-16_ohm_m2": 33.4}, "structure": {"cell": {"a": 12.816, "b": 6.72, "c": 4.172, "beta": 104.61}, "sites": [["Mn", "2a", 0, 0, 0], ["Pt", "4h", 0, 0.2706, 0.5], ["Pt", "8j", 0.1691, 0.2664, 0.1727], ["Al", "2b", 0, 0.5, 0], ["Al", "4i", 0.1575, 0, 0.656], ["Al", "4i", 0.3263, 0, 0.3226]], "relaxed_in": "r²SCAN", "starting_structure": "a calculated one from the Alexandria database"}, "ground_state": {"method": "r²SCAN", "program": "dft", "energy_above_hull_meV_per_atom": 82, "magnetic_order": "antiferromagnetic"}, "notes_on_the_results": {"notes": ["The plasma frequency is 5.53 eV along b, 4.73 at 27° from [101] and 3.27 at 28° from [10−1], with a root mean square of 4.60. On their own k-mesh, these sums have 0.26 states per eV and atom at the Fermi level.", "The resistivity times λ is 12.5 × 10⁻¹⁶ Ω m² along b, 14.9 at 30° from [101] and 33.4 at 25° from [10−1], with a harmonic mean of 16.9."]}, "run_times": {"this_property": ["r²SCAN single point with band energies, 23 runs (24 atoms, 288 k-points, spin-polarised): from 47 s (bands at 72 k-points) to 6.0 min (bands at 320 k-points) on 16 vCPUs, summing to 41 min.", "BoltzTraP2, band interpolation and Boltzmann transport, 4 runs (24 atoms, 22 bands): from 10 s (72 irreducible k-points) to 18 s (1,214 irreducible k-points) on 4 vCPUs (Intel Xeon), summing to 57 s.", "BoltzTraP2, band interpolation and Boltzmann transport (24 atoms, 22 bands, 3,364 irreducible k-points): 44 s on 32 vCPUs (Intel Xeon).", "Together these used 11 vCPU-hours."]}}